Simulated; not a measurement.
{"formula": "CuIn4AlSe8", "space_group": "P-42m", "property": "Pockels effect", "method": {"name": "r²SCAN perturbation theory for χ⁽²⁾, the Raman tensors and the Born charges, and r²SCAN+rVV10 finite displacements for the vibrations at Γ, in a clamped cell at 0 K and at low optical frequency", "program": "The DFT code, with our own scripts for combining those by Veithen, Gonze and Ghosez's formula", "known_error": "The error of these figures isn't known, since our tests against measurement counted no such run."}, "notes": ["Copper's filled 3d levels lie too high in r²SCAN, which often makes the gap far too narrow, so the electrons' response may be several times too large.", "The remaining notes are on the crystal's structure and ground state.", "r²SCAN+rVV10 puts Cu's and Ag's filled d levels too high, so such a compound's gap is typically 0.6 to 1.1 eV too narrow, and can close."], "caution": "Some of these results are doubtful; see the notes after them.", "values": {"largest_r_pm_per_V": null, "largest_n3r_pm_per_V": null, "largest_n3r_over_the_permittivity_along_the_field_pm_per_V": null}, "structure": {"cell": {"a": 5.789, "c": 11.211}, "sites": [["Cu", "1a", 0, 0, 0], ["In", "4m", 0, 0.5, 0.2447], ["Al", "1b", 0.5, 0.5, 0.5], ["Se", "4n", 0.2436, 0.2436, 0.3952], ["Se", "4n", 0.2562, 0.2562, 0.8927]], "relaxed_in": "r²SCAN+rVV10", "starting_structure": "a calculated one, made by putting other elements into a structure from the Materials Project or the Crystallography Open Database and relaxing it with the learned potential PET-OMat"}, "ground_state": {"method": "r²SCAN+rVV10", "program": "dft", "energy_above_hull_meV_per_atom": 8, "magnetic_order": "none"}, "notes_on_the_results": {"notes": ["This run failed a check, so its figures are only in these notes, as calculated, and aren't given as values. In r²SCAN+rVV10 the least direct gap is only 0.66 eV, under our limit of 0.7 eV, below which a response of third order depends strongly on the gap, and may not be converged.", "The electrons' response keeps r²SCAN's own gap, which is about 0.7 eV on its k-mesh, though a mesh can miss the band edges. The cell is clamped, as above its acoustic resonances, so the part that a piezoelectric strain adds is left out.", "r in pm/V, with its electrons' and its ions' parts in brackets, and x, y and z along a, b and c: r₄₁ = +6.31 (+4.13, +2.18), r₆₃ = +4.14 (+4.20, −0.06), and symmetry gives the rest.", "The largest coefficient for any polarisation of the light and direction of the field is 6.68 pm/V, for light polarised at θ = 48° from z and φ = 45° from x, and a field at θ = 70° from z and φ = 45° from x. The clamped permittivity along that field is 11.5.", "Of that coefficient, taken as positive, the electrons give +4.66 pm/V and the ions +2.02. The ions' largest parts come from the vibrations at 73 cm⁻¹ (+1.45 pm/V, with its kinetic energy 67% on Se and 25% on In), 165 cm⁻¹ (+0.87 pm/V, with 51% on Cu, 37% on Se and 12% on In) and 41 cm⁻¹ (+0.80 pm/V, with 43% on Se, 40% on In and 17% on Cu).", "The electrons' refractive index n at low frequency is 2.754 for light polarised across c and 2.779 along it. A field E changes the refractive index n by −n³rE/2.", "The product n³r reaches 141 pm/V, for about the same light and field as r.", "The ratio of n³r to the clamped permittivity along the field reaches 12.3 pm/V, for about the same light and field as r."]}, "run_times": {"this_property": ["r²SCAN DFPT Raman tensors and χ⁽²⁾ with their ground state (14 atoms, 32 k-points, 726-point k-mesh for the density and further k-points of its own for the field's response): 8.9 min on 16 vCPUs (AMD EPYC 9R45).", "r²SCAN+rVV10 finite-difference Γ-point phonons with their ground state (14 atoms, 100 k-points): 7.1 min on 4 vCPUs (AMD EPYC 9R45).", "r²SCAN DFPT permittivity and Born charges with their ground state (14 atoms, 100 k-points, 405-point k-mesh for the density and further k-points of its own for the field's response): 2.6 min on 16 vCPUs (AMD EPYC).", "Together these used 3.5 vCPU-hours."]}}